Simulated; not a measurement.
{"formula": "MoSbOF9", "space_group": "P2_1/c", "property": "Mössbauer parameters", "of": {"nucleus": "121Sb"}, "method": {"name": "r²SCAN+rVV10", "program": "dft", "known_error": "In our tests its isomer shifts missed 16 measured ones by 0.5 mm/s on average, and its quadrupole couplings missed 83 measured ones of various elements, three of them Sb's, by 10% in the median."}, "notes": ["The parameters are for atoms at rest. Velocities are for the γ ray of 37.13 keV. The coupling is eQVzz, for the ground level's tabulated quadrupole moment Q of −543 mb (Stone, IAEA, INDC(NDS)-0833, 2021).", "The isomer shift is against InSb, from the density at the nucleus by a straight line that is fitted to the measured shifts of 16 sites. In our tests that line put InSb itself at +0.47 mm/s, and not at zero. How well it ranks similar crystals hasn't been tested.", "Spin–orbit coupling is left out, which can move the gradients at and beside Sb. In our tests it moved some heavy elements' by next to nothing, and Bi's in Bi₂Se₃ by over half.", "The remaining notes are on the crystal's structure and ground state.", "In a wide-gap oxide of Ti, V, Nb, Ta, Mo or W, the gap in r²SCAN+rVV10 is typically 0 to 15% below the measured edge of absorption, by our tests."], "structure": {"cell": {"a": 7.143, "b": 10.259, "c": 11.451, "beta": 126.07}, "sites": [["Mo", "4e", 0.0021, 0.1828, 0.1536], ["Sb", "4e", 0.4014, 0.0181, 0.6844], ["O", "4e", 0.2589, 0.7467, 0.4417], ["F", "4e", 0.0498, 0.5199, 0.3125], ["F", "4e", 0.0346, 0.1377, 0.0123], ["F", "4e", 0.1308, 0.2531, 0.3311], ["F", "4e", 0.1662, 0.1502, 0.6461], ["F", "4e", 0.1869, 0.6109, 0.145], ["F", "4e", 0.2806, 0.0227, 0.489], ["F", "4e", 0.3763, 0.1128, 0.2815], ["F", "4e", 0.3963, 0.6541, 0.7766], ["F", "4e", 0.4835, 0.5154, 0.6207]], "relaxed_in": "r²SCAN+rVV10", "starting_structure": "a measured one from the Crystallography Open Database"}, "values": {"sites": {"Sb": {"isomer_shift_mm_per_s": 9.67, "quadrupole_coupling_mm_per_s": -9.58, "Vzz_1e21_V_per_m2": 21.9, "asymmetry": 0.03, "Vzz_axis": "towards a neighbouring F"}}}, "ground_state": {"method": "r²SCAN+rVV10", "program": "dft", "energy_above_hull_meV_per_atom": 0, "magnetic_order": "none"}, "notes_on_the_results": {"notes": ["By Löwdin's projections, Sb's valence shell holds 0.88 s and 1.45 p electrons, of which the p orbital along the axis of Vzz holds 0.48 electrons, and the two across it 0.48 each on average. These counts move charge from anions to cations, so they compare only between sites with like neighbours, and to about 0.03 electron. In our tests an imbalance of under 0.2 electron followed the gradient poorly. In a few test crystals an s electron was worth about −19 mm/s of shift, and a p electron +1.", "The remaining notes are on the crystal's structure and ground state.", "Its volume ends 9% smaller than in the measured structure from which it began. The calculation leaves out thermal and zero-point expansion."]}, "run_times": {"this_property": ["r²SCAN+rVV10 single point with electric field gradients (48 atoms, 72 k-points): 34 s on 16 vCPUs (AMD EPYC).", "r²SCAN+rVV10 single point (48 atoms, 72 k-points): 58 s on 16 vCPUs (AMD EPYC).", "Together these used 25 vCPU-minutes."]}}